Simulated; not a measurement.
{"formula": "C4H12B10O4", "space_group": "P-1", "property": "effective masses", "method": {"name": "r²SCAN+rVV10 without spin–orbit coupling or phonons, as the bare bands' conductivity masses, averaged over each edge's carriers at 300 K", "program": "The DFT code and BoltzTraP2 26.3.1"}, "notes": ["A carrier's mass is the harmonic mean over directions.", "The distance to the next band is the least at one k-point, among the states within 0.1 eV of the edge.", "Values are capped at 50 mₑ. A heavier mass is only rough, and the interpolation's noise can make it far too light.", "Coordinates of k are in the reciprocal axes of the conventional cell.", "The remaining notes are on the crystal's structure and ground state.", "In a crystal of molecules, the gap in r²SCAN+rVV10 was typically 35 to 45% narrower than by G₀W₀ in our tests."], "caution": "Some of these results are doubtful; see the notes after them.", "values": {"electron_mass_mₑ": 2.1, "electron_masses_by_direction_mₑ": {"along [1−1−1]": 0.85, "at 10° from [11−1]": 6.3, "at 14° from [1−11]": 11}, "electron_density_of_states_mass_mₑ": 3.1, "effective_density_of_conduction_states_at_300_K_per_cm3": 1.4e+20, "conduction_bottom_at": "zone-boundary point k = (0.5, 0.5, 0.5)", "distance_to_the_next_conduction_band_eV": 0.99, "hole_mass_mₑ": 4.0, "hole_masses_by_direction_mₑ": {"at 6° from [1−1−1]": 1.5, "at 4° from [11−1]": 12, "at 15° from [1−11]": "over 50"}, "hole_density_of_states_mass_mₑ": 9.3, "effective_density_of_valence_states_at_300_K_per_cm3": 7.2e+20, "valence_top_at": "zone-boundary point k = (0.5, 0.5, 0.5)", "distance_to_the_next_valence_band_eV": 0.07}, "structure": {"cell": {"a": 6.504, "b": 6.977, "c": 7.07, "alpha": 78, "beta": 74.83, "gamma": 63.1}, "sites": [["C", "2i", 0.1644, 0.3447, 0.345], ["C", "2i", 0.32, 0.1881, 0.1937], ["H", "2i", 0.0158, 0.3509, 0.9074], ["H", "2i", 0.1031, 0.0501, 0.592], ["H", "2i", 0.1962, 0.6756, 0.7004], ["H", "2i", 0.3883, 0.5769, 0.2548], ["H", "2i", 0.3959, 0.8977, 0.9949], ["H", "2i", 0.4638, 0.2065, 0.5622], ["B", "2i", 0.0196, 0.4021, 0.7368], ["B", "2i", 0.0513, 0.2373, 0.5637], ["B", "2i", 0.1279, 0.5983, 0.6111], ["B", "2i", 0.2259, 0.5547, 0.361], ["B", "2i", 0.2704, 0.3319, 0.5462], ["O", "2i", 0.2602, 0.0576, 0.1598], ["O", "2i", 0.4862, 0.7923, 0.8916]], "relaxed_in": "r²SCAN+rVV10", "starting_structure": "a measured one from the Crystallography Open Database"}, "ground_state": {"method": "r²SCAN+rVV10", "program": "dft", "energy_above_hull_meV_per_atom": 363, "magnetic_order": "none"}, "notes_on_the_results": {"notes": ["Holes, whose edge lies at the zone-boundary point k = (0.5, 0.5, 0.5): 1.52 mₑ at 6° from [1−1−1], 11.9 at 4° from [11−1] and 66 at 15° from [1−11], with a harmonic mean of 3.96. Their density-of-states mass, with all bands and valleys, is 9.34 mₑ. At the edge's own wavevector, the next band lies 0.17 eV lower. Among the states within 0.1 eV of the edge, that vertical distance falls to about 0.07 eV.", "The remaining notes are on the crystal's structure and ground state.", "Its volume ends 5% smaller than in the measured structure from which it began. The calculation leaves out thermal and zero-point expansion."], "on_the_method": {"known_error": "We have no test on crystals of molecules or on bands as narrow as its holes', whose masses depend strongly on the functional, and whose real carriers often hop as small polarons."}}, "run_times": {"this_property": ["r²SCAN+rVV10 single point with band energies, 6 runs (30 atoms, 48 k-points): from 7 s (bands at 1 k-point) to 17 s (bands at 320 k-points) on 16 vCPUs (AMD EPYC), summing to 76 s.", "BoltzTraP2, band interpolation and Boltzmann transport (30 atoms, 4 bands, 638 irreducible k-points): 7 s on 4 vCPUs (Intel Xeon).", "Together these used 21 vCPU-minutes."]}}